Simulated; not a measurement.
{"formula": "PbIn2PaBr8", "space_group": "P2/m", "property": "relaxed structure and formation energy", "method": {"name": "r²SCAN+rVV10", "program": "dft", "known_error": "On compounds of Pa to Cm in our tests, with or without rVV10, it missed over 50 measured formation enthalpies by 0.07 to 0.08 eV per atom and 147 volumes by 2.2% on average. Its competing phases and elements may have used any of our builds. Put on one zero, their energies agreed within 0.13 meV per atom in nine of ten, but about one magnetic run in fifty ended in another state."}, "notes": ["The values with spin–orbit coupling rest on a further run, with no atom moved and the spins started along c. All the others leave it out. With Pa to Cm we haven't tested the coupling's effect on the formation energy against measurement, and it can differ much between functionals and between programs.", "The hull is built from a list of measured and predicted phases of these elements, in the same method. Most of those were relaxed by a learned potential and then loosely by DFT, which in a few left the potential's cell as it was.", "In our tests the cohesive energies of Th to Cm missed by up to 1 eV per atom.", "Without spin–orbit coupling, which lowers free atoms of Tl, Pb, Bi and Po, the cohesive energy is too high.", "A label such as Br1 counts that element's sites, in the structure's order.", "Our list of phases has no other structure of this formula, so none was compared.", "Few compounds of Pa have been made, so a missing competing phase is likelier than usual.", "A partly filled 5f shell has several states in r²SCAN, and a calculation can end in one that is up to 0.1 eV per atom above the lowest, with another gap and another ranking of the magnetic orders.", "The moments on protactinium are the spins alone, without the orbital moment, which opposes the spin and is usually as large or larger. The real moments on protactinium, and their order, may be quite different, or they may vanish.", "Protactinium has no stable isotope, so this crystal is radioactive.", "With spin–orbit coupling a gap in r²SCAN+rVV10 is usually too narrow, so it needn't be nearer the real one than the gap without.", "r²SCAN+rVV10 can choose the wrong magnetic order, or give one to a crystal that really has none."], "caution": "Some of these results are doubtful; see the notes after them.", "structure": {"cell": {"a": 7.396, "b": 8.835, "c": 6.948, "beta": 93.95}, "sites": [["Pb", "1a", 0, 0, 0], ["In", "2l", 0.5, 0.2454, 0.5], ["Pa", "1b", 0, 0.5, 0], ["Br", "2m", 0.2318, 0, 0.3678], ["Br", "2n", 0.1917, 0.5, 0.3525], ["Br", "4o", 0.2325, 0.2675, 0.8783]], "relaxed_in": "r²SCAN+rVV10", "before_relaxation": {"source": "a calculated one from the Alexandria database", "space_group": "P2/m", "cell": {"a": 7.215, "b": 9.005, "c": 7.612, "beta": 92.46}, "sites": [["Pb", "1a", 0, 0, 0], ["In", "2l", 0.5, 0.2422, 0.5], ["Pa", "1b", 0, 0.5, 0], ["Br", "2m", 0.2509, 0, 0.3265], ["Br", "2n", 0.205, 0.5, 0.3153], ["Br", "4o", 0.2278, 0.2697, 0.8694]]}}, "values": {"formation_energy_eV_per_atom": -1.158, "energy_above_hull_meV_per_atom": 68, "cohesive_energy_eV_per_atom": 3.42, "band_gap_eV": 1.16, "gap_is_direct": true, "least_direct_gap_eV": 1.16, "density_g_per_cm3": 4.79, "volume_Å3_per_atom": 37.74, "magnetic_order": "ferromagnetic", "kind_of_order_is_decided_in_this_method": false, "net_moment_μB_per_formula_unit": 1.0, "formation_energy_with_spin_orbit_eV_per_atom": -1.129, "band_gap_with_spin_orbit_eV": 0.93, "dimensions_of_bonding": 3, "is_polar": false, "nearest_neighbours_Å": {"Pa–Br": 2.74, "Pb–Br": 2.98, "In–Br": 3.04}, "neighbours": {"Pb": "6 Br (2 at 2.98 and 4 at 3.08 Å) [PbBr₆ octahedron, angles 80 to 100°]", "In": "6 Br (2 at 3.04, 2 at 3.31 and 2 at 3.40 Å) [InBr₆ octahedron, uneven bonds, angles 77 to 102°]", "Pa": "6 Br (2 at 2.74 and 4 at 2.84 Å) [PaBr₆ octahedron]", "Br1": "1 Pb at 2.98 Å and 2 In at 3.04 Å", "Br2": "1 Pa at 2.74 Å and 2 In at 3.31 Å", "Br3": "1 Pa at 2.84 Å, 1 Pb at 3.08 Å and 1 In at 3.40 Å"}, "lowest_mixture_of_other_formulas": [{"formula": "In2PaBr6", "space_group": "P2_1/c", "share_of_atoms": 0.75, "formation_energy_eV_per_atom": -1.282, "structure_is_from": "Alexandria"}, {"formula": "PbBr2", "space_group": "Pnma", "share_of_atoms": 0.25, "formation_energy_eV_per_atom": -1.055, "structure_is_from": "the Materials Project"}], "energy_above_that_mixture_meV_per_atom": 68}, "notes_on_the_results": {"notes": ["DFT reaches this structure both by itself and after a learned potential has taken the relaxation's first steps. No distortion of lower symmetry was looked for, except any that an order of spins or orbitals brings, so the crystal may be unstable against one.", "Another state ties with parallel spins, which are shown by convention.", "The lowest orders that were compared lie within 1 meV per magnetic atom of each other, so in this method the crystal would order only below about 10 K, if at all, unless other pairs of spins couple more strongly.", "Through its 6 Br, Pb shares edges with 2 Pa, and corners with 8 In. Through its 6 Br, In shares edges with 2 In, and corners with 4 Pb and 4 Pa. Through its 6 Br, Pa shares edges with 2 Pb, and corners with 8 In.", "The formation energy is relative to fcc Pb, fcc In, tetragonal Pa and solid Br₂.", "The magnetic order is undecided, since the lowest states are too close to rank with confidence.", "The band gap is direct, at the zone-boundary point k = (0.5, 0, −0.5). Both edges of the gap belong to the majority spin. The valence bands are as high at the zone-boundary point k = (0, 0.5, 0.5), to within 0.01 eV. r²SCAN puts the filled 5f levels of protactinium too high and the empty ones too low, so the real gap may be much wider than r²SCAN's, as it was by 1.5 to 2 eV in our tests of three dioxides. Here k is in the reciprocal axes of the conventional cell.", "Spin–orbit coupling changes the gap by at most a third, and on average narrows the direct gaps by under a third of the least one, so the bands are taken not to be inverted by it."]}, "run_times": {"relaxation_and_ground_state": ["The learned potential PET-MAD, first guess at the structure, which DFT may not use (12 atoms): 18 s on 4 vCPUs (AMD EPYC).", "r²SCAN+rVV10 single point, 5 runs (12 atoms): from 13 s (16 k-points, light settings) to 43 s (24 k-points, spin-polarised) on 4 vCPUs (Intel Xeon), summing to 2.1 min.", "r²SCAN+rVV10 single point, 13 runs (spin-polarised, light settings): from 8 s (24 atoms, 8 k-points) to 25 s (24 atoms, 3×3×3 k-mesh) on 16 vCPUs (Intel Xeon), summing to 3.3 min.", "r²SCAN+rVV10 relaxation, 9 runs (spin-polarised): from 18 s (12 atoms, 90 k-points, 2 steps) to 90 s (24 atoms, 12 k-points, 13 steps) on 16 vCPUs (Intel Xeon), summing to 5.5 min.", "r²SCAN+rVV10 single point with band energies, 4 runs (12 atoms, spin-polarised): from 25 s (16 k-points, bands at 18 k-points) to 55 s (112 k-points, bands at 42 k-points) on 16 vCPUs (Intel Xeon), summing to 2.3 min.", "r²SCAN+rVV10+SOC single point with band energies, 2 runs (12 atoms, 16 k-points): 25 s (with a search for the band edges over many further k-points) and 51 s (bands at 18 k-points) on 16 vCPUs (Intel Xeon).", "Together these used 3.5 vCPU-hours."]}}